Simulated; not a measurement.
{"formula": "Cs2LiYCl6", "space_group": "Fm-3m", "property": "lattice thermal conductivity", "of": {"temperature_K": 600}, "method": {"name": "the phonons' Boltzmann equation with three-phonon, four-phonon and isotope scattering, and wave-like tunnelling between branches, on forces from r²SCAN+rVV10", "program": "The DFT code, phono3py 4.13 and FourPhonon 1.3, with our own scripts for the force constants", "known_error": "In our tests near 300 K, some in PBEsol, crystals that were too anharmonic for this method or had imaginary modes came out at 0.3 to 4 times the measured value."}, "notes": ["Wavevectors q are in the reciprocal axes of the conventional cell.", "The remaining notes are on the crystal's structure and ground state.", "The gap of a halide in r²SCAN+rVV10 is typically 25 to 35% too narrow, by our tests."], "caution": "Some of these results are doubtful; see the notes after them.", "structure": {"cell": {"a": 10.387}, "sites": [["Cs", "8c", 0.25, 0.25, 0.25], ["Li", "4a", 0, 0, 0], ["Y", "4b", 0.5, 0.5, 0.5], ["Cl", "24e", 0.2474, 0, 0]], "relaxed_in": "r²SCAN+rVV10", "starting_structure": "a measured one from the Crystallography Open Database"}, "values": {"conductivity_W_per_m_K": null}, "ground_state": {"method": "r²SCAN+rVV10", "program": "dft", "energy_above_hull_meV_per_atom": 0, "magnetic_order": "none"}, "notes_on_the_results": {"notes": ["The conductivity isn't settled, since in displacements as large as thermal motion's at 600 K the cubic forces are 35.2% of the harmonic ones, and we trust force constants of the lattice at rest only up to 30%. The fitted force constants give no imaginary phonon.", "Its phonons' widths are on average 24.0% of their frequencies, counting none as over 100%, where we trust this perturbation theory only up to 8%. Without four-phonon scattering, whose calculated rates are unsure once they are so high, the mean width would be 10.1%. The solution itself came to 0.47 W/(m K), as a mean over directions. That and the figures below may be far off, and count as no values. In our tests, crystals that were too anharmonic mostly came out at 0.4 to 0.9 times their measured conductivities, but CuI at 4 times. The force constants were fitted to the forces in 52 randomly displaced supercells, with Born charges found by perturbation theory with r²SCAN.", "The heat capacity is 1.46 MJ/(m³ K). In displacements as large as classical thermal motion's, the cubic forces are 35% of the harmonic ones. The strongest bonds set that figure, which says little of a loosely held atom. Over all the modes, most of which carry little heat, the phonons' widths are on average 24.0% of their frequencies, and would be 10.1% without four-phonon scattering. Four-phonon collisions make 33% of the scattering of those that carry the heat.", "Half of the heat is carried by phonons below 39 cm⁻¹, and nine tenths below 241, in a spectrum that reaches 308 and whose widest gap runs from 150 to 212. Half is carried by free paths of over 2.6 nm, in modes that hold 1.7% of the heat capacity. Half is carried by phonons that are faster than 1.7 km/s, and half by those that live longer than 1.7 ps. These medians follow whichever modes still carry the heat, so more scattering can raise them.", "By frequency, in steps of 50 cm⁻¹ from zero, the shares of the heat are 64, 18, 5, 0, 5 and 8%. By branch, counted from the lowest at each wavevector, the first 6 carry 22, 21, 21, 0, 0 and 1%, and the other 24 together 34%.", "These are the 8 modes with the largest shares of the heat on this mesh of 729 wavevectors, each with its number of equivalent wavevectors, its frequency, speed and lifetime, and their joint share: branch 3 at q = (1/9, 1/9, 1/9), ×8, 23 cm⁻¹, 3.5 km/s, 5.5 ps, 7.4%; branch 3 at q = (2/9, 2/9, 0), ×12, 35 cm⁻¹, 2.9 km/s, 3.3 ps, 3.7%; branch 3 at q = (1/3, 1/9, 1/9), ×24, 39 cm⁻¹, 2.7 km/s, 2.1 ps, 3.7%; branch 2 at q = (1/9, 1/9, 1/9), ×8, 12 cm⁻¹, 1.9 km/s, 8.2 ps, 3.3%; branch 1 at q = (1/9, 1/9, 1/9), ×8, 12 cm⁻¹, 1.9 km/s, 8.2 ps, 3.3%; branch 3 at q = (2/9, 0, 0), ×6, 24 cm⁻¹, 3.2 km/s, 3.9 ps, 3.1%; branch 1 at q = (1/3, 1/9, 1/9), ×24, 23 cm⁻¹, 1.9 km/s, 3.4 ps, 2.8%; branch 2 at q = (1/3, 1/9, 1/9), ×24, 24 cm⁻¹, 1.9 km/s, 3.4 ps, 2.7%. The modes nearest Γ also stand for the longer waves that the mesh misses, so their shares, and those of the lowest frequencies, depend on the mesh. The four-phonon rates are sampled at random, so the lifetime and share of a mode that is scattered mostly that way can be far off.", "It would be 34% higher without four-phonon scattering, the same with one isotope of each element, and 1% lower by relaxation times, which treat every collision as resisting the flow. Tunnelling between modes gives 43% of it, or 0.20 W/(m K), which is left out of the shares of the heat above. Our own correction for the longest sound waves, which phono3py's mesh samples poorly, gives 7% of the conductivity. In grains of 100 nm, whose walls scatter every phonon, it is 0.45 W/(m K), or 96% as much. That includes 0.20 W/(m K) of tunnelling, which was calculated again with the walls' scattering added to the modes' widths. Of the heat in those grains, tunnelling aside, half is carried below 39 cm⁻¹ and nine tenths below 246, and the lowest three branches carry 62%. Tunnelling isn't calculated again for the mean values without four-phonon scattering and with one isotope of each element, but is held at 0.20 W/(m K).", "By the fitted force constants, the lowest optical mode at Γ is 52 cm⁻¹, with 100% of its kinetic energy on Cl; and the lowest mode of the waves that double the cell, at L, is 39 cm⁻¹, moving the atoms mostly across the wavevector, with 62% of its kinetic energy on Cs, 26% on Cl and 12% on Y. Under 40 cm⁻¹ the fit can be off by tens of cm⁻¹, and can hide a weak instability. A mode can be low because its atoms are heavy, so these shares needn't show which atom is held most loosely.", "At 600 K its phonons are strongly damped. Heat then also shifts their frequencies, which is left out, and can change the value by a third or more.", "A separate calculation of its harmonic spectrum, by frozen waves, found no imaginary mode at its own wavevectors."]}, "run_times": {"this_property": ["Drawing of randomly displaced supercells: 1 s on 4 vCPUs (AMD EPYC).", "r²SCAN+rVV10 single point, 30 runs: from 12 s (30 atoms, 4 k-points) to 18 s (50 atoms, 2 k-points) on 4 vCPUs (AMD EPYC), summing to 7.1 min.", "r²SCAN+rVV10 single point, 26 runs: from 5 s (30 atoms, 9 k-points) to 13 s (50 atoms, 2×2×2 k-mesh) on 16 vCPUs (AMD EPYC), summing to 3.6 min.", "r²SCAN DFPT permittivity and Born charges with their ground state (10 atoms, 3×3×3 k-mesh, further k-points of its own for the field's response): 18 s on 4 vCPUs (AMD EPYC).", "phono3py and FourPhonon, phonon Boltzmann transport with three-phonon scattering and randomly sampled four-phonon processes, after a fit of force constants to given forces (10 atoms, 729 three-phonon q-points): 40 s on 16 vCPUs (AMD EPYC).", "Together these used 97 vCPU-minutes."]}}